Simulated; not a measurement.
{"formula": "CrP4", "space_group": "C2/c", "property": "relaxed structure and ground state", "method": {"name": "r²SCAN+D4", "program": "dft", "in_general": "The crystal is relaxed with density functional theory in a plane-wave PAW code, using r²SCAN+D4, with spin. That is r²SCAN, a meta-GGA functional, with the D4 correction for dispersion forces. DFT starts from a learned potential's guess (PET-MAD or PET-OMat) where that lies near the starting structure, and from the starting structure too where the guess goes far. A few collinear magnetic orders are tried wherever a moment survives, and the relaxation keeps the starting symmetry unless such an order lowers it. All this is at 0 K, for perfectly ordered crystals, without zero-point energy, spin–orbit coupling or a Hubbard U. D4 adds an attraction between pairs of atoms, whose strength goes by their elements, their numbers of neighbours and their estimated charges, and a term for triples. For many elements the pairs' strength can change abruptly with the number of neighbours, which put steps of up to 40 meV per atom in the energies of their measured crystals as we scaled the cells. Such steps turned up with Be, Na, Mg, K, Ca, Cr, Mn, Fe, Co, Ni, Rb, Sr, Tc, Ru, Pd, In, Sn, Cs, Ba, Eu, Re, Os, Tl and Pb, though seldom with some of them. Smaller ones, of up to about 7 meV per atom, also turned up with some of the other elements, most often Mo and W.", "caveats": ["r²SCAN puts the magnetic metals Cr, Fe and Co too low in energy beside many of their compounds, so one that has been made can seem unstable, most of all where that element is among its competing phases. In our tests, the formation energies of CoSb, Co₂P, Zr₂Co, HfCo₂, FeGe, FeSi and Cr₃Si lay about 0.1 to 0.2 eV per atom above measured ones, but those of Pt's alloys with Cr or Fe (CrPt₃, FePt, FePt₃ and Fe₃Pt) lay about as far below."]}, "notes": ["r²SCAN puts the magnetic metals Cr, Fe and Co too low in energy beside many of their compounds, so one that has been made can seem unstable, most of all where that element is among its competing phases. In our tests, the formation energies of CoSb, Co₂P, Zr₂Co, HfCo₂, FeGe, FeSi and Cr₃Si lay about 0.1 to 0.2 eV per atom above measured ones, but those of Pt's alloys with Cr or Fe (CrPt₃, FePt, FePt₃ and Fe₃Pt) lay about as far below.", "The dispersion term of r²SCAN+D4 can change abruptly with an atom's number of neighbours. As we scaled measured crystals' cells, this put steps of up to 41 meV per atom in the energies of some with Cr. We didn't check this crystal or its elements' references for such a step. One could make its cell and energy wrong."], "values": {"volume_Å3_per_atom": 15.26, "density_g_per_cm3": 3.83, "formation_energy_eV_per_atom": -0.358, "band_gap_eV": 0.11, "least_direct_gap_eV": 0.34, "magnetic_order": "antiferromagnetic", "net_spin_moment_μB_per_formula_unit": 0.0, "largest_atomic_spin_moment_μB": 1.4}, "structure": {"cell": {"a": 5.17, "b": 10.788, "c": 5.863, "beta": 111.01}, "sites": [["Cr", "4e", 0, 0.0683, 0.25], ["P", "8f", 0.2268, 0.2745, 0.8109], ["P", "8f", 0.227, 0.4153, 0.3197]], "relaxed_in": "r²SCAN+D4", "starting_structure": "a calculated one from the Materials Project", "before_relaxation": {"space_group": "C2/c", "cell": {"a": 5.174, "b": 10.696, "c": 5.725, "beta": 110.62}, "sites": [["Cr", "4e", 0, 0.061, 0.25], ["P", "8f", 0.2263, 0.2801, 0.8097], ["P", "8f", 0.2274, 0.4114, 0.3226]]}}, "notes_on_the_results": {"notes": ["Relaxed CrP₄: space group C2/c, 10 atoms in the primitive cell, 15.26 Å³ per atom, 3.83 g/cm³", "Neighbours: Cr has 6 P (2 at 2.30, 2 at 2.32 and 2 at 2.42 Å) [CrP₆ octahedron, angles 86 to 94°]. P1 has 3 P (1 at 2.19, 1 at 2.21 and 1 at 2.23 Å) and 1 Cr at 2.32 Å. P2 has 2 P at 2.19 and 2.23 Å and 2 Cr at 2.30 and 2.42 Å. The shortest Cr–Cr distance is 3.28 Å.", "Formation energy: −0.358 eV per atom, from antiferromagnetic bcc Cr (space group Im-3m) and black P (space group Cmce; measured enthalpies usually start from red P or else from white P, which lies higher).", "Magnetism: antiferromagnetic, with no net moment. Spins are opposed in all of the Cr–Cr pairs at 3.28 Å. The spins form alternating (1 0 −1) layers, 2.3 Å apart. The moments within atomic spheres, whose radii are about 0.4 of each atom's shortest bond and so grow with it, are Cr ±1.40 μB.", "This is the lowest state found from 22 collinear starts. On one structure close to the final one, rougher runs with fewer k-points give the states these energies in meV per Cr, by the share of Cr–Cr pairs that are opposed: this order (all at 3.28 Å and none at 5.02 Å), −145; all at 3.28 Å and all at 5.02 Å, −142; all at 3.28 Å and half at 5.02 Å, −140; parallel (1.7 μB on Cr), 0. With each relaxed and with the full k-points, this state lies 30 meV per Cr below parallel spins. The list leaves out further states, from +46 up.", "Band gap (r²SCAN+D4): 0.11 eV, indirect. The least direct gap is 0.34 eV. That is in the zone of the magnetic cell, which is twice as large as the crystal's primitive cell and folds its bands."]}, "run_times": {"this_calculation": ["r²SCAN+D4 single point, 6 runs (10 atoms): from 9 s (80 k-points, spin-polarised) to 17 s (288 k-points) on 4 vCPUs (AMD EPYC), summing to 67 s.", "r²SCAN+D4 single point, 28 runs: from 5 s (10 atoms, 240 k-points, spin-polarised, light settings) to 45 s (20 atoms, 360 k-points, spin-polarised) on 16 vCPUs, summing to 5.6 min.", "r²SCAN+D4 relaxation, 6 runs: from 9 s (10 atoms, 120 k-points, 6 steps) to 70 s (20 atoms, 126 k-points, spin-polarised, 7 steps) on 16 vCPUs, summing to 2.8 min.", "r²SCAN+D4 single point with band energies, 2 runs (20 atoms, 126 k-points, spin-polarised): 17 s (bands at 32 k-points) and 36 s (bands at 165 k-points) on 16 vCPUs.", "Together these used 2.5 vCPU-hours."]}}